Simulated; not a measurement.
{"formula": "AlV3O9", "space_group": "C2/c", "property": "point defect", "of": {"defect": "F on O's site", "site": ["O", "8f", 0.1693, 0.0355, 0.8476]}, "method": {"name": "HSE06 supercell at one k-point, with the atoms held where r²SCAN left them after a search in PBEsol, and corrected for its size", "program": "VASP 6.6.1, with our DFT code for the band gap and the permittivities, and pydefect 0.10.1 for the correction"}, "notes": ["Only the nearest neighbours are listed, so longer bonds may be left out.", "In such a compound of V, HSE06's gap may be too wide as well as too narrow, and the levels' depths err with it.", "The remaining notes are on the crystal's structure and ground state.", "In our tests on thirteen oxides of pentavalent V, the gap in r²SCAN was from 13% narrower than the measured one to 30% wider, and more often wider."], "caution": "Some of these results are doubtful; see the notes after them.", "values": {"host_band_gap_eV": 3.9, "stable_charges": [1, 0], "further_charges_may_be_stable": true, "transition_levels": [{"charges": "+1/0", "above_valence_band_eV": 2.54, "below_conduction_band_eV": 1.35}]}, "structure": {"cell": {"a": 13.834, "b": 6.854, "c": 9.838, "beta": 125.85}, "sites": [["Al", "4c", 0.25, 0.25, 0], ["V", "4e", 0, 0.4858, 0.25], ["V", "8f", 0.1248, 0.1031, 0.1823], ["O", "4a", 0, 0, 0], ["O", "8f", 0.0734, 0.3337, 0.1939], ["O", "8f", 0.1033, 0.3762, 0.9076], ["O", "8f", 0.1693, 0.0355, 0.8476], ["O", "8f", 0.2333, 0.1294, 0.1586]], "relaxed_in": "r²SCAN", "starting_structure": "a calculated one from the Alexandria database"}, "ground_state": {"method": "r²SCAN", "program": "our DFT code", "energy_above_hull_meV_per_atom": 7, "magnetic_order": "none"}, "notes_on_the_results": {"notes": ["Charges from +1 to −1 were calculated, in a supercell of 78 atoms whose images lie 9.8 Å apart. There, at one mean-value k-point, away from Γ, VASP relaxed 13 defect structures with PBEsol, and then, with r²SCAN, the best at each charge that the defect held. A relaxation stops, often at its first step in the second functional, once it is predicted to gain under 4 meV more in the first or 8 meV in the second, and that gain is counted. One that runs out of steps may have up to 50 meV left. The size correction (after Kumagai and Oba) uses a static permittivity of 8.2 to 9.3 by axis. Of three sites it is on the one that is lowest at a charge of +1, by 0.01 and 0.72 eV in PBEsol. Its other charges were started only there, and on another site its levels may differ. Of the five sites that O has, only three were calculated.", "VASP then ran HSE06 on two of the defect's structures and on the perfect cell, with the atoms held. Those are the states that were stable in r²SCAN or might become so, and the hybrid hasn't tested any other charge. The valence-band top is the perfect cell's highest level, moved by r²SCAN's step from its k-point to the true top, and the gap of 3.9 eV is HSE06's by our DFT code.", "As the Fermi level rises through the gap, the defect's charge goes from +1 to 0. (+1/0) lies 2.54 eV above the valence-band top and 1.35 eV below the conduction-band bottom. No negative state was found to be stable in the gap.", "Counting from the valence-band top, the study from r²SCAN's energies, in the same gap, has (+1/0) at 2.78 eV.", "At a charge of +1, it has 1 V at 1.79 Å and 1 Al at 2.10 Å, where O had 1 V at 1.66 Å and 1 Al at 1.92 Å. At a charge of 0, with one unpaired electron and 75% of the atoms' spin on one V, it has 1 V at 1.83 Å and 1 Al at 2.03 Å, where O had 1 V at 1.66 Å and 1 Al at 1.92 Å.", "At a charge of 0, HSE06 leaves a force of 1.8 eV/Å, net of any in the perfect cell, on an atom, so that state might gain up to some tenths of an eV by relaxing.", "At a charge of −1 the extra electrons spread widely from each of the search's usual starting structures that settled in PBEsol, whose conduction band lies too low. So four distorted starting structures were relaxed again at a k-point where that band lies 0.11 eV higher. None gave a settled structure with those electrons localised in the gap. A DX centre isn't ruled out."], "on_the_method": {"known_error": "Twenty donors' levels were 0.13 eV from measured ones on average, but the eight deeper than 0.1 eV were 0.3 off and the worst 1.2."}}, "run_times": {"this_property": ["Our DFT code, r²SCAN single point (26 atoms, 30 k-points): 6 s on 4 vCPUs (AMD EPYC 9R45).", "Our DFT code, HSE06 single point with band energies (26 atoms, 30 k-points, bands at 2 k-points): 2.6 min on 16 vCPUs (AMD EPYC).", "Our DFT code, r²SCAN single point with band energies (26 atoms, 60 k-points, bands at 4 k-points): 9 s on 16 vCPUs (AMD EPYC).", "Our DFT code, r²SCAN DFPT Γ-point phonons, permittivity and Born charges with their ground state (26 atoms, 45 k-points, further k-points of its own for the field's response): 61 s on 16 vCPUs (AMD EPYC).", "pydefect, finite-size charge corrections, 14 runs: 2 to 3 s each on 4 vCPUs, summing to 33 s.", "Its runs, timed or not, include those on the perfect crystal, and the semilocal search for the defect's structures."]}}